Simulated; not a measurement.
{"formula": "SrTb2S4", "space_group": "Pnma", "property": "band gap", "method": {"name": "HSE06, without phonons or spin–orbit coupling", "program": "our DFT code", "known_error": "In our tests on six semiconductors with 4f electrons in the core, HSE06's gap was narrower than the measured one, mostly an edge of absorption, by 0.35 eV on average and by up to 0.6."}, "notes": ["Real 4f levels can lie within the gap, and absorb light below it.", "The remaining notes are on the crystal's structure and ground state.", "Tb is calculated as trivalent, with its 4f electrons held in the core, so their moment and levels are left out. Its PAW file is pslibrary's, regenerated with an added f projector that was set by agreement with VASP."], "structure": {"cell": {"a": 12.038, "b": 4.007, "c": 14.391}, "sites": [["Sr", "4c", 0.2428, 0.25, 0.1614], ["Tb", "4c", 0.0691, 0.25, 0.39], ["Tb", "4c", 0.0807, 0.25, 0.8988], ["S", "4c", 0.0852, 0.25, 0.579], ["S", "4c", 0.2922, 0.25, 0.8242], ["S", "4c", 0.3692, 0.25, 0.5268], ["S", "4c", 0.478, 0.25, 0.284]], "relaxed_in": "r²SCAN", "starting_structure": "a calculated one from the Materials Project"}, "values": {"band_gap_eV": 2.67, "gap_type": "direct", "valence_top_at": "Γ", "conduction_bottom_at": "Γ", "least_direct_gap_eV": 2.67}, "measured": ["Measured: band gap 2.88 eV (orthorhombic)."], "ground_state": {"method": "r²SCAN", "program": "our DFT code", "energy_above_hull_meV_per_atom": 0, "band_gap_eV": 2.16, "magnetic_order_without_4f_moments": "none"}, "run_times": {"this_property": ["Our DFT code, HSE06 single point with band energies (28 atoms, 12 k-points, bands at 2 k-points): 3.0 min on 32 vCPUs (AMD EPYC)."]}}